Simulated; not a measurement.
{"formula": "NiPdZnIn", "space_group": "F-43m", "property": "plasma frequency and Fermi velocity", "method": {"name": "r²SCAN", "program": "The DFT code and BoltzTraP2 26.3.1", "known_error": "In our tests on 28 metals, its plasma frequencies missed the measured ones by 13% in the median and were mostly too high, most of all in the magnets Fe and FeSn, at 1.7 and 2.6 times the measured."}, "notes": ["BoltzTraP2 interpolated the bands from 120 irreducible k-points. The sums over the Fermi surface are at 300 K, without spin–orbit coupling. The plasma frequency is Drude's, unscreened. All electrons are taken to have one mean free path λ, which isn't calculated. Correlations that make electrons heavier are left out."], "values": {"plasma_frequency_eV": 7.33, "rms_fermi_velocity_1e5_m_per_s": 8.34, "resistivity_times_mean_free_path_1e-16_ohm_m2": 7.76}, "structure": {"cell": {"a": 6.168}, "sites": [["Ni", "4a", 0, 0, 0], ["Pd", "4b", 0.5, 0.5, 0.5], ["Zn", "4c", 0.25, 0.25, 0.25], ["In", "4d", 0.75, 0.75, 0.75]], "relaxed_in": "r²SCAN", "starting_structure": "a calculated one from the Open Quantum Materials Database"}, "ground_state": {"method": "r²SCAN", "program": "dft", "energy_above_hull_meV_per_atom": 96, "magnetic_order": "none"}, "notes_on_the_results": {"notes": ["On their own k-mesh, these sums have 0.43 states per eV and atom at the Fermi level."]}, "run_times": {"this_property": ["r²SCAN single point with band energies, 3 runs (4 atoms, 9×9×9 k-mesh): from 9 s (bands at 56 k-points) to 31 s (bands at 320 k-points) on 4 vCPUs (Intel Xeon), summing to 52 s.", "BoltzTraP2, band interpolation and Boltzmann transport, 2 runs (4 atoms, 3 bands): 7 s (56 irreducible k-points) and 9 s (120 irreducible k-points) on 4 vCPUs (AMD EPYC).", "Together these used 4.5 vCPU-minutes."]}}